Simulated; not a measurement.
{"formula": "Cu2CrSiS4", "space_group": "I-42m", "property": "orbital make-up of the electronic states", "method": {"name": "r²SCAN, with Löwdin's projections of the states", "program": "our DFT code", "known_error": "In our tests on 61 crystals, our DFT code and VASP agreed within 0.05 eV on a centre and 1 point on a share nine times in ten, but another choice of orbitals often changes a share by 10 to 60% of itself, and typically moves a centre by 0.1 eV, or by 0.3 for an early metal's d and 0.7 for a metal's p."}, "notes": ["Our DFT code projects the states on free atoms' orbitals, made orthogonal by Löwdin's method, and our own script averages over energy, so counts and shares are approximate.", "A shell's centre is the mean energy of the middle 80% of its filled states, over all its element's atoms, and its marks are the means around their 10% and 90% points. Its count includes its share of the bonds, so a formally empty shell has one too.", "Energies are from the valence-band top, and states are counted down to −12 eV, or −17 for Cr 3d, Si 3p and S 3p. A shell may have gaps between its marks, so its centre is a mean and needn't be a level. Weight in a distant band can pull a mark far out, and the centre too.", "The shares of the highest filled and the lowest empty state are means over any states that are degenerate with them. Those within 0.3 eV can differ, since a flatter band nearby can outweigh that state.", "The rest of the states lies in shells that aren't named, such as most elements' outer s, or in no orbital, as between the atoms. Most metals' empty p shells aren't projected on, so their neighbours' counts and shares take in part of that weight.", "The remaining notes are on the crystal's structure and ground state.", "r²SCAN can choose the wrong magnetic order, or give one to a crystal that really has none."], "caution": "The crystal's structure or ground state is in some doubt; see the notes after the results.", "values": {"filled_shells": {"Cu 3d": {"electrons_per_atom": 9.7, "centre_eV": -2.2, "lower_mark_eV": -4.3, "upper_mark_eV": -1.1}, "Cr 3d": {"electrons_per_atom": 4.7, "centre_eV": -1.91, "lower_mark_eV": -4.9, "upper_mark_eV": -0.6}, "Si 3p": {"electrons_per_atom": 2.2, "centre_eV": null, "lower_mark_eV": null, "upper_mark_eV": -3.1}, "S 3p": {"electrons_per_atom": 4.8, "centre_eV": -4.59, "lower_mark_eV": -6.9, "upper_mark_eV": -1.4}}, "shares_within_0.3_eV_of_the_valence_band_top_percent": {"S 3p": 37, "Cr 3d": 34, "Cu 3d": 24, "Si 3p": 1, "the rest": 5}, "shares_within_0.3_eV_of_the_conduction_band_bottom_percent": {"Cr 3d": 55, "S 3p": 28, "Cu 3d": 9, "Si 3p": 2, "the rest": 7}, "shares_of_the_highest_filled_state_percent": {"S 3p": 43, "Cr 3d": 28, "Cu 3d": 26, "the rest": 3}, "shares_of_the_lowest_empty_state_percent": {"Cr 3d": 55, "S 3p": 23, "Cu 3d": 9, "Si 3p": 4, "the rest": 8}}, "structure": {"cell": {"a": 5.429, "c": 9.885}, "sites": [["Cu", "4d", 0, 0.5, 0.25], ["Cr", "2a", 0, 0, 0], ["Si", "2b", 0, 0, 0.5], ["S", "8i", 0.2285, 0.2285, 0.377]], "relaxed_in": "r²SCAN", "starting_structure": "a calculated one from the Alexandria database"}, "ground_state": {"method": "r²SCAN", "program": "our DFT code", "energy_above_hull_meV_per_atom": 63, "magnetic_order": "antiferromagnetic"}, "notes_on_the_results": {"notes": ["Part of Si 3p lies far down, among the s bands, which pull its lower mark down to −14.4 eV, and can pull its centre too, which comes out at −8.30 eV, so neither is given as a value.", "The remaining notes are on the crystal's structure and ground state.", "Calculated moments can open a gap as narrow as this crystal's in one that is really a metal, as r²SCAN's do in TaSe₂, though a real gap may also be wider."]}, "run_times": {"this_property": ["Our DFT code, r²SCAN single point with density of states (16 atoms, 100 k-points, 648-point k-mesh for the density of states, spin-polarised): 50 s on 16 vCPUs (AMD EPYC)."]}}